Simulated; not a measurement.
{"formula": "PaOI2", "space_group": "R3m", "property": "band gap", "method": {"name": "HSE06, without phonons or spin–orbit coupling", "program": "dft", "known_error": "We have no test on such magnets, and in our tests on four magnetic dioxides of actinides HSE06 missed the measured gap by 0.3 eV on average."}, "notes": ["The least direct gap is taken within one spin.", "HSE06's band edges were sought on its k-mesh, at points where the ground state's bands lie at or near their edges, and where its own levels pointed to a narrower gap. So a place that symmetry doesn't fix is usually taken from those bands, and is only rough.", "HSE06 with spin–orbit coupling isn't set up here for magnets.", "Spin–orbit coupling, which is left out, splits a partly filled f shell, and may change this gap markedly.", "Coordinates of k are in the reciprocal axes of the conventional cell.", "The remaining notes are on the crystal's structure and ground state.", "Few compounds of Pa have been made, so a missing competing phase is likelier than usual.", "A partly filled 5f shell has several states in r²SCAN, and a calculation can end in one that is up to 0.1 eV per atom above the lowest, with another gap and another ranking of the magnetic orders.", "r²SCAN puts the filled 5f levels of protactinium too high and the empty ones too low, so the real gap may be much wider than r²SCAN's, as it was by 1.5 to 2 eV in our tests of three dioxides.", "r²SCAN+rVV10 can choose the wrong magnetic order, or give one to a crystal that really has none."], "caution": "Some of these results are doubtful; see the notes after them.", "structure": {"cell": {"a": 3.899, "c": 24.705}, "sites": [["Pa", "3a", 0, 0, 0], ["O", "3a", 0, 0, 0.3333], ["I", "3a", 0, 0, 0.5705], ["I", "3a", 0, 0, 0.7628]], "relaxed_in": "r²SCAN+rVV10", "starting_structure": "a calculated one from the Alexandria database"}, "values": {"band_gap_eV": 1.5, "gap_type": "between opposite spins", "valence_top_at": "near k = (0.11, 0.44, 1)", "conduction_bottom_at": "Γ", "least_direct_gap_eV": 1.82, "least_direct_gap_at": "near k = (0.31, 0.31, 0)", "band_gap_with_spin_orbit_eV": null, "sizes_of_the_largest_moments_within_atomic_spheres_μB": {"Pa": 0.69}}, "ground_state": {"method": "r²SCAN+rVV10", "program": "dft", "energy_above_hull_meV_per_atom": 0, "band_gap_eV": 0.07, "band_gap_with_spin_orbit_eV": 0.0, "magnetic_order": "ferromagnetic", "kind_of_order_is_decided_in_this_method": false}, "notes_on_the_results": {"notes": ["The valence top is in the majority spin, and the conduction bottom in the other.", "HSE06's state is the lower of two that were found with the d or f orbitals filled differently, by 1 meV per atom.", "The remaining notes are on the crystal's structure and ground state.", "The ground state's moments on protactinium are the spins alone, without the orbital moments that spin–orbit coupling brings. The real moments on protactinium, and their order, may be quite different, or they may vanish.", "The magnetic order is undecided, since the lowest states are too close to rank with confidence."]}, "run_times": {"this_property": ["HSE06 single point with band energies, 6 runs (4 atoms, 81 k-points, spin-polarised): from 63 s (bands at 4 k-points) to 5.0 min (bands at 21 k-points) on 16 vCPUs, summing to 18 min.", "PBEsol+U single point, 2 runs (4 atoms, 32 k-points, spin-polarised): 7 s each on 4 vCPUs (AMD EPYC).", "PBEsol+U search for the lowest filling of the orbitals (4 atoms, 32 k-points, spin-polarised, light settings): 21 s on 4 vCPUs (AMD EPYC).", "Together these used 4.8 vCPU-hours."]}}